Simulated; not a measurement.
{"formula": "KV2O4(IO3)3", "space_group": "Ima2", "property": "band gap under pressure", "method": {"name": "r²SCAN, from cells of slightly less and more volume with the shape and atoms relaxed, at 0 K", "program": "dft", "known_error": "In our tests of r²SCAN on nine mostly stiff crystals without moments, the gap's dE/d ln V was on average 1.0 eV from the measured one and its dE/dP 7 meV per GPa, though a soft crystal's error per GPa can be many times that."}, "notes": ["The slopes leave out spin–orbit coupling, which can change them.", "The remaining notes are on the crystal's structure and ground state.", "The gap in r²SCAN is typically 20 to 30% too narrow, by our tests."], "caution": "Some of these results are doubtful; see the notes after them.", "values": {"gap_slope_with_pressure_meV_per_GPa": -61.7, "gap_slope_with_log_volume_eV": 1.79, "least_direct_gap_slope_with_log_volume_eV": 1.97, "hydrostatic_bulk_modulus_GPa": 29.0}, "structure": {"cell": {"a": 13.806, "b": 10.267, "c": 8.093}, "sites": [["K", "4b", 0.25, 0.1064, 0.0047], ["V", "8c", 0.129, 0.017, 0.4594], ["I", "4b", 0.25, 0.7199, 0.2141], ["I", "8c", 0.0113, 0.2457, 0.2268], ["O", "4a", 0, 0, 0.5043], ["O", "4b", 0.25, 0.5191, 0.8795], ["O", "4b", 0.25, 0.6525, 0.4179], ["O", "8c", 0.0408, 0.1581, 0.9037], ["O", "8c", 0.1005, 0.11, 0.2551], ["O", "8c", 0.0973, 0.6597, 0.7982], ["O", "8c", 0.1496, 0.6175, 0.1309], ["O", "8c", 0.1531, 0.141, 0.5743]], "relaxed_in": "r²SCAN", "starting_structure": "a measured one from the Crystallography Open Database"}, "ground_state": {"method": "r²SCAN", "program": "dft", "energy_above_hull_meV_per_atom": 4, "band_gap_eV": 1.85, "band_gap_with_spin_orbit_eV": 1.85, "magnetic_order": "none"}, "notes_on_the_results": {"notes": ["With 2% less and more volume (steps of 0.02 in ln V), and the shape and atoms relaxed, the pressure changes by +0.62 and −0.54 GPa, which is a bulk modulus of 29.0 GPa. Each 1% of volume changes a by 0.07%, b by 0.42% and c by 0.51%.", "The r²SCAN gap changes by −34 meV when squeezed and by +38 meV when stretched, so dE/d ln V is 1.79 eV and dE/dP is −61.7 meV per GPa.", "The least direct gap changes by −37 meV when squeezed and by +42 meV when stretched, so its dE/d ln V is 1.97 eV and its dE/dP is −67.9 meV per GPa.", "A small strain leads to a lower energy, so the structure may be unstable, and these results are for it with its symmetry kept."]}, "run_times": {"this_property": ["r²SCAN relaxation in a fixed cell, 6 runs (38 atoms, 72 k-points): from 34 s (4 steps) to 2.3 min (7 steps) on 16 vCPUs, summing to 9.3 min.", "r²SCAN single point with band energies, 3 runs (38 atoms, 3×3×3 k-mesh, bands at 41 k-points): 24 to 49 s each on 16 vCPUs, summing to 1.9 min.", "Together these used 3.0 vCPU-hours."]}}